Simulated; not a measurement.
{"formula": "BaB4S7", "space_group": "Pmn2_1", "property": "phonon spectrum", "method": {"name": "harmonic phonons by finite displacements in r²SCAN", "program": "The DFT code for the forces and phonopy 4.13 for the interpolation, with our own scripts for the force constants and sums", "known_error": "In our tests of r²SCAN on insulators without moments, the highest optical frequency at Γ, without any longitudinal shift, was typically 1.3% from the measured one (91 crystals) and the entropy at 298 K 1.2% (62), with nine in ten within about 6 and 4%, but one soft polar mode was 30% too low."}, "notes": ["The force constants are from frozen waves at 8 distinct wavevectors, on a superlattice that is at least 10 Å across.", "The LO–TO splitting is from Born charges and ε∞ found by perturbation theory with r²SCAN.", "The sums over the modes are given whether or not the crystal survives to each temperature, and leave out anharmonicity and thermal expansion.", "An instability between the calculated wavevectors could be missed, as could a weak one to a uniform strain.", "The Debye temperature is that of a Debye spectrum with the same mean frequency, and can lie far from the usual one, which rests on the sound waves.", "The dispersion's lines are in the reciprocal axes of the conventional cell, and run from Γ up to the wave that doubles the primitive cell. A point with * is interpolated, which is least sure for the lowest branches, and can make a real mode imaginary. At ζ = 0 the longitudinal modes have their shift for that direction.", "Wavevectors q are in the reciprocal axes of the conventional cell.", "The remaining notes are on the crystal's structure and ground state.", "The gap in r²SCAN is typically 20 to 30% too narrow, by our tests."], "structure": {"cell": {"a": 13.388, "b": 5.581, "c": 5.38}, "sites": [["Ba", "2a", 0, 0.1987, 0], ["B", "4b", 0.1243, 0.6715, 0.4076], ["B", "4b", 0.248, 0.1761, 0.4302], ["S", "2a", 0, 0.8093, 0.5247], ["S", "4b", 0.1284, 0.7126, 0.0527], ["S", "4b", 0.1283, 0.3415, 0.5037], ["S", "4b", 0.2371, 0.8459, 0.5536]], "relaxed_in": "r²SCAN", "starting_structure": "a calculated one from the Alexandria database"}, "values": {"has_imaginary_modes": false, "highest_frequency_cm-1": 786, "optical_frequencies_at_gamma_cm-1": [62, 65, 90, 91, 93, 97, 101, 106, 145, 150, 152, 154, 169, 170, 178, 186, 204, 212, 226, 235, 236, 250, 254, 255, 262, 273, 281, 286, 303, 320, 321, 333, 343, 348, 349, 364, 382, 385, 390, 405, 408, 423, 427, 428, 433, 524, 525, 529, 540, 590, 597, 602, 609, 616, 616, 643, 646, 651, 652, 656, 668, 670, 679, 683, 687, 746, 752, 752, 784], "frequencies_at_zone_boundary_cm-1": {"q = (1/2, 0, 0)": [47, 47, 50, 50, 68, 68, 81, 81, 101, 101, 121, 121, 157, 157, 162, 162, 182, 182, 194, 194, 214, 214, 235, 235, 256, 256, 264, 264, 271, 271, 290, 290, 323, 323, 340, 340, 350, 350, 372, 372, 386, 386, 407, 407, 424, 424, 432, 432, 524, 524, 535, 535, 593, 593, 614, 614, 617, 617, 646, 646, 650, 650, 663, 663, 679, 679, 682, 682, 749, 749, 783, 783], "q = (0, 1/2, 0)": [68, 70, 71, 74, 86, 91, 102, 118, 125, 128, 152, 153, 161, 168, 175, 183, 192, 195, 208, 210, 212, 219, 221, 224, 231, 236, 240, 257, 268, 274, 284, 286, 296, 320, 323, 330, 340, 350, 359, 364, 367, 382, 398, 414, 422, 424, 425, 430, 515, 520, 525, 527, 587, 603, 608, 609, 632, 646, 647, 653, 656, 658, 667, 669, 675, 679, 692, 698, 752, 754, 777, 786], "q = (0, 0, 1/2)": [68, 68, 70, 70, 86, 86, 120, 120, 130, 130, 154, 154, 161, 161, 173, 173, 177, 177, 212, 212, 218, 218, 230, 230, 256, 256, 256, 256, 271, 271, 273, 273, 292, 292, 315, 315, 341, 341, 355, 355, 381, 381, 385, 385, 450, 450, 452, 452, 525, 525, 537, 537, 598, 598, 614, 614, 617, 617, 656, 656, 665, 665, 677, 677, 684, 684, 693, 693, 759, 759, 767, 767], "q = (1/2, 0, 1/2)": [68, 68, 70, 70, 87, 87, 119, 119, 129, 129, 156, 156, 166, 166, 170, 170, 179, 179, 206, 206, 220, 220, 229, 229, 254, 254, 258, 258, 269, 269, 277, 277, 294, 294, 313, 313, 339, 339, 356, 356, 380, 380, 386, 386, 446, 446, 455, 455, 527, 527, 535, 535, 602, 602, 605, 605, 621, 621, 656, 656, 665, 665, 677, 677, 682, 682, 693, 693, 762, 762, 765, 765], "q = (0, 1/2, 1/2)": [69, 69, 71, 71, 87, 87, 139, 139, 151, 151, 174, 174, 183, 183, 184, 184, 202, 202, 217, 217, 223, 223, 240, 240, 241, 241, 261, 261, 264, 264, 281, 281, 284, 284, 288, 288, 311, 311, 314, 314, 390, 390, 407, 407, 434, 434, 437, 437, 518, 518, 522, 522, 592, 592, 614, 614, 614, 614, 663, 663, 677, 677, 684, 684, 686, 686, 699, 699, 775, 775, 778, 778], "q = (1/2, 1/2, 0)": [70, 70, 71, 71, 88, 88, 108, 108, 127, 127, 160, 160, 164, 164, 175, 175, 197, 197, 204, 204, 213, 213, 226, 226, 227, 227, 250, 250, 272, 272, 290, 290, 304, 304, 326, 326, 345, 345, 365, 365, 370, 370, 408, 408, 422, 422, 429, 429, 517, 517, 526, 526, 594, 594, 609, 609, 638, 638, 649, 649, 660, 660, 670, 670, 673, 673, 695, 695, 753, 753, 782, 782], "q = (1/2, 1/2, 1/2)": [70, 70, 72, 72, 86, 86, 138, 138, 154, 154, 167, 167, 182, 182, 190, 190, 200, 200, 217, 217, 228, 228, 238, 238, 245, 245, 258, 258, 266, 266, 274, 274, 286, 286, 291, 291, 304, 304, 319, 319, 389, 389, 409, 409, 432, 432, 438, 438, 518, 518, 523, 523, 592, 592, 611, 611, 617, 617, 664, 664, 671, 671, 684, 684, 690, 690, 699, 699, 774, 774, 779, 779]}, "dispersion_cm-1": {"(ζ, 0, 0)": {"ζ = 0": [0, 0, 0, 62, 65, 90, 91, 93, 101, 104, 116, 145, 150, 152, 153, 169, 170, 179, 186, 204, 212, 226, 235, 236, 250, 254, 255, 262, 273, 281, 286, 303, 320, 321, 333, 343, 348, 349, 364, 383, 385, 390, 406, 408, 423, 427, 428, 433, 524, 525, 530, 540, 590, 597, 609, 614, 616, 622, 643, 646, 652, 655, 656, 668, 670, 679, 683, 687, 746, 752, 781, 784], "ζ = 1/4*": [26, 26, 37, 60, 62, 84, 87, 88, 101, 102, 117, 135, 150, 154, 157, 168, 180, 180, 186, 201, 212, 221, 234, 237, 254, 254, 258, 262, 271, 281, 283, 298, 321, 322, 337, 342, 349, 350, 365, 380, 385, 388, 406, 408, 423, 425, 430, 433, 524, 525, 532, 538, 591, 595, 611, 614, 616, 620, 644, 647, 650, 652, 659, 666, 673, 680, 683, 684, 747, 751, 781, 784], "ζ = 1/2": [47, 47, 50, 50, 68, 68, 81, 81, 101, 101, 121, 121, 157, 157, 162, 162, 182, 182, 194, 194, 214, 214, 235, 235, 256, 256, 264, 264, 271, 271, 290, 290, 323, 323, 340, 340, 350, 350, 372, 372, 386, 386, 407, 407, 424, 424, 432, 432, 524, 524, 535, 535, 593, 593, 614, 614, 617, 617, 646, 646, 650, 650, 663, 663, 679, 679, 682, 682, 749, 749, 783, 783]}, "(0, ζ, 0)": {"ζ = 0": [0, 0, 0, 62, 66, 91, 93, 97, 100, 101, 106, 145, 150, 152, 153, 169, 170, 178, 188, 204, 212, 226, 236, 236, 250, 254, 255, 264, 275, 281, 286, 303, 320, 321, 333, 343, 348, 349, 364, 383, 385, 391, 405, 408, 423, 427, 428, 433, 524, 525, 529, 542, 590, 597, 602, 611, 616, 616, 646, 651, 652, 656, 665, 668, 670, 683, 687, 703, 746, 752, 752, 784], "ζ = 1/4*": [49, 55, 68, 73, 78, 79, 93, 100, 120, 123, 132, 138, 148, 161, 171, 174, 180, 181, 194, 210, 215, 218, 220, 237, 243, 248, 251, 259, 266, 278, 286, 290, 312, 321, 337, 338, 343, 349, 366, 369, 376, 390, 398, 406, 423, 426, 427, 432, 518, 521, 530, 533, 588, 600, 606, 615, 624, 629, 645, 651, 655, 658, 660, 667, 676, 683, 689, 700, 748, 754, 766, 783], "ζ = 1/2": [68, 70, 71, 74, 86, 91, 102, 118, 125, 128, 152, 153, 161, 168, 175, 183, 192, 195, 208, 210, 212, 219, 221, 224, 231, 236, 240, 257, 268, 274, 284, 286, 296, 320, 323, 330, 340, 350, 359, 364, 367, 382, 398, 414, 422, 424, 425, 430, 515, 520, 525, 527, 587, 603, 608, 609, 632, 646, 647, 653, 656, 658, 667, 669, 675, 679, 692, 698, 752, 754, 777, 786]}, "(0, 0, ζ)": {"ζ = 0": [0, 0, 0, 63, 65, 90, 91, 97, 101, 104, 106, 145, 150, 152, 153, 169, 172, 178, 186, 206, 212, 226, 235, 236, 250, 254, 255, 262, 273, 281, 286, 303, 320, 322, 333, 343, 348, 349, 364, 383, 385, 390, 405, 408, 423, 427, 429, 433, 524, 529, 537, 540, 590, 602, 602, 609, 616, 616, 643, 646, 651, 652, 668, 670, 679, 683, 687, 688, 746, 752, 752, 784], "ζ = 1/4*": [50, 56, 65, 74, 78, 78, 96, 100, 126, 127, 141, 145, 147, 155, 171, 171, 173, 177, 193, 200, 202, 224, 231, 233, 250, 251, 253, 261, 274, 282, 288, 297, 312, 314, 315, 340, 340, 344, 354, 354, 375, 376, 403, 405, 435, 436, 444, 448, 525, 527, 536, 538, 589, 603, 603, 616, 625, 632, 638, 648, 655, 656, 671, 677, 678, 685, 687, 693, 752, 757, 757, 777], "ζ = 1/2": [68, 68, 70, 70, 86, 86, 120, 120, 130, 130, 154, 154, 161, 161, 173, 173, 177, 177, 212, 212, 218, 218, 230, 230, 256, 256, 256, 256, 271, 271, 273, 273, 292, 292, 315, 315, 341, 341, 355, 355, 381, 381, 385, 385, 450, 450, 452, 452, 525, 525, 537, 537, 598, 598, 614, 614, 617, 617, 656, 656, 665, 665, 677, 677, 684, 684, 693, 693, 759, 759, 767, 767]}}, "density_of_states": {"bin_width_cm-1": 40, "percent_of_modes": [0, 6, 5, 6, 8, 9, 8, 7, 6, 4, 6, 2, 1, 4, 2, 6, 9, 5, 2, 4]}, "mean_frequency_cm-1": 377, "mean_frequency_by_element_cm-1": {"Ba": 83, "B": 581, "S": 303}, "debye_temperature_of_the_mean_frequency_K": 724, "widest_gap_cm-1": 58, "branch_groups": [{"branches": 48, "range_cm-1": [0, 455], "kinetic_energy_percent": {"S": 79, "Ba": 12}}, {"branches": 4, "range_cm-1": [513, 542], "kinetic_energy_percent": {"B": 74, "S": 26}}, {"branches": 16, "range_cm-1": [585, 703], "kinetic_energy_percent": {"B": 83, "S": 17}}, {"branches": 4, "range_cm-1": [746, 786], "kinetic_energy_percent": {"B": 86, "S": 14}}], "zero_point_energy_meV_per_atom": 70.2, "vibrational_free_energy_meV_per_atom": {"50 K": 70, "100 K": 68, "200 K": 60, "298 K": 44, "600 K": -41, "1000 K": -207}, "vibrational_entropy_J_per_K_mol_atoms": {"50 K": 1.3, "100 K": 4.8, "200 K": 12.3, "298 K": 19.0, "600 K": 33.7, "1000 K": 45.7}, "isochoric_heat_capacity_J_per_K_mol_atoms": {"50 K": 2.8, "100 K": 7.5, "200 K": 14.5, "298 K": 18.5, "600 K": 22.9, "1000 K": 24.2}, "isochoric_specific_heat_at_298_K_J_per_g_K": 0.549, "mean_on_site_force_constant_N_per_m": {"Ba": 65, "B": 233, "S": 215}, "rms_displacement_along_one_axis_at_298_K_Å": {"Ba": 0.099, "B": 0.078, "S": 0.077}, "rms_displacement_along_one_axis_at_0_K_Å": {"Ba": 0.04, "B": 0.057, "S": 0.047}, "rms_displacement_by_axis_at_298_K_Å": {"Ba": {"a": 0.101, "b": 0.097, "c": 0.098}, "B": {"a": 0.078, "b": 0.077, "c": 0.078}, "S": {"a": 0.075, "b": 0.079, "c": 0.076}}}, "ground_state": {"method": "r²SCAN", "program": "dft", "energy_above_hull_meV_per_atom": 15, "magnetic_order": "none"}, "notes_on_the_results": {"notes": ["The optical frequencies at Γ are without the shift of the longitudinal modes, which takes none above the highest.", "The zone's boundary is listed only where a wave doubles the cell. The softest mode there has 62% of its kinetic energy on Ba and 33% on S. Ba moves furthest."]}, "run_times": {"this_property": ["r²SCAN single point (24 atoms, 64 k-points): 45 s on 4 vCPUs (AMD EPYC).", "r²SCAN single point, 169 runs: from 8 s (24 atoms, 64 k-points) to 29 s (48 atoms, 32 k-points) on 16 vCPUs (AMD EPYC), summing to 55 min.", "r²SCAN DFPT permittivity and Born charges with their ground state (24 atoms, 24 k-points, further k-points of its own for the field's response): 25 s on 16 vCPUs (AMD EPYC).", "phonopy, phonon spectrum and thermal properties from given force constants (24 atoms): 5 s on 4 vCPUs (AMD EPYC).", "phonopy, phonon density of states from given force constants (24 atoms): 2 s on 4 vCPUs (AMD EPYC).", "phonopy, phonon dispersion from given force constants (24 atoms): 2 s on 4 vCPUs (AMD EPYC).", "Together these used 15 vCPU-hours."]}}